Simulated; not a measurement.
{"formula": "Hf5Al3C", "space_group": "P6_3/mcm", "property": "orbital make-up of the electronic states", "method": {"name": "r²SCAN, with Löwdin's projections of the states", "program": "our DFT code", "known_error": "In our tests on 61 crystals, our DFT code and VASP agreed within 0.05 eV on a centre and 1 point on a share nine times in ten, but another choice of orbitals often changes a share by 10 to 60% of itself, and typically moves a centre by 0.1 eV, or by 0.3 for an early metal's d and 0.7 for a metal's p."}, "notes": ["Our DFT code projects the states on free atoms' orbitals, made orthogonal by Löwdin's method, and our own script averages over energy, so counts and shares are approximate.", "A shell's centre is the mean energy of the middle 80% of its filled states, over all its element's atoms, and its marks are the means around their 10% and 90% points. Its count includes its share of the bonds, so a formally empty shell has one too.", "Energies are from the Fermi level, and states are counted down to −17 eV. A shell may have gaps between its marks, so its centre is a mean and needn't be a level. Weight in a distant band can pull a mark far out, and the centre too.", "Densities of states are of both spins, and are converged to about 5%, except beside narrow peaks and in dips. Those at the Fermi level are averaged over about 0.1 eV, so beside a steep edge they take in its tail.", "The rest of the states lies in shells that aren't named, such as most elements' outer s, or in no orbital, as between the atoms. Most metals' empty p shells aren't projected on, so their neighbours' counts and shares take in part of that weight.", "These states are calculated without spin–orbit coupling, which would split Hf 5d."], "structure": {"cell": {"a": 8.124, "c": 5.673}, "sites": [["Hf", "4d", "1/3", "2/3", 0], ["Hf", "6g", 0.2239, 0, 0.25], ["Al", "6g", 0.5964, 0, 0.25], ["C", "2b", 0, 0, 0]], "relaxed_in": "r²SCAN", "starting_structure": "a calculated one from the Materials Project"}, "values": {"filled_shells": {"Hf 5d": {"electrons_per_atom": 3.0, "centre_eV": -2.01, "lower_mark_eV": -5.4, "upper_mark_eV": -0.3}, "Al 3p": {"electrons_per_atom": 2.4, "centre_eV": -2.13, "lower_mark_eV": -5.4, "upper_mark_eV": -0.5}, "C 2p": {"electrons_per_atom": 3.3, "centre_eV": -3.24, "lower_mark_eV": -5.1, "upper_mark_eV": -1.4}}, "states_at_the_fermi_level_per_eV_per_atom": 0.67, "mean_states_per_eV_per_atom_in_ranges_from_the_fermi_level": {"−1.5 to 0 eV": 0.81, "−0.3 to 0 eV": 0.66, "0 to 0.3 eV": 0.6, "0 to 1.5 eV": 0.44}, "shares_at_the_fermi_level_percent": {"Hf 5d": 76, "Al 3p": 14, "C 2p": 4, "the rest": 6}, "states_at_the_fermi_level_per_eV_per_atom_of_its_element": {"Hf 5d": 0.91, "Al 3p": 0.29, "C 2p": 0.23}}, "ground_state": {"method": "r²SCAN", "program": "our DFT code", "energy_above_hull_meV_per_atom": 71, "magnetic_order": "none"}, "notes_on_the_results": {"notes": ["Within 1.5 eV of the Fermi level the density of states, per eV and atom and averaged over about 0.1 eV, is highest (1.18) at −1.15 eV. It stays above half of that from −1.43 to −0.98 eV. Within 1.5 eV of the Fermi level it is lowest (0.25) at +1.15 eV."]}, "run_times": {"this_property": ["Our DFT code, r²SCAN single point with density of states (18 atoms, 150 k-points, 1,200-point k-mesh for the density of states): 39 s on 16 vCPUs (AMD EPYC)."]}}